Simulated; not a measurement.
{"material": "3 layers of WSi₂N₄, stacked as AbBcBbA BcCaCcB AbBcBbA", "series": ["3 layers of WSi₂N₄: the stacking changes", "WSi₂N₄ in alternating (ABA) stacking: the number of layers changes"], "method": "Plane-wave PAW DFT in VASP, with static nuclei and a dipole correction, for a free-standing stack. It's relaxed in r²SCAN+rVV10 at 550 eV and 15×15 k-points, and again in each of rev-vdW-DF2, optB86b-vdW and LDA, on that method's own lattice. The lattice is the lone layer's. HSE06-D3(BJ) gives single points on the r²SCAN+rVV10 structures, at 450 eV and 6×6 k-points. Levels are generalised Kohn–Sham ones, on the mesh and the lines of symmetry, or for HSE06 on its mesh and at the main method's edges and valleys. Spin–orbit coupling is left out unless it's named, and starts with spin were tried in r²SCAN+rVV10. Each layer's type of structure is assumed, and it may never have been made in that form. The stacking is chosen, and keeps its threefold symmetry. It needn't be the lowest. The FFT grids are set by hand, so that compared runs share them, and VASP warns wherever one is under its accurate size.", "definitions": "A stacking's letters are its planes' sites from the bottom, with capitals for the anions and a space between layers. Two layers are parallel if the sites run the same way from the first plane of each to its second. The binding energy is against the layers alone on the same lattice, per area of one interface, and a spacing is between the facing planes of atoms. The potential's step is the electrostatic potential in the vacuum above less that below, and so is positive where the dipole points up. An electron's vacuum level is that much higher below than above. The polarisation is the dipole per area, which is ε₀ times the step. The moved electrons are those that cross the middle of a gap as the layers are put together.", "known_errors": ["Against measurements, r²SCAN+rVV10's mean absolute error, as a share of their mean, is 16% for the steps of BN's and four dichalcogenides' parallel stacks of 2 to 6 layers (chiefly Wang et al., arXiv:2108.07659, and Cao et al., arXiv:2407.20303; 14 values, mostly too low; 18% in changes between like cases, with 13 of 16 the right way; mark met); 0.3% for hexagonal layers' lattice constants, against their bulk crystals' (11 values, mostly too high; 2.2% in changes between like cases, with 53 of 53 the right way; mark met); 1.6% for the distances between layers' middles, against their bulk crystals' (13 values, mostly too high; 3.4% in changes between like cases, with 67 of 67 the right way; mark met). The marks are our own, and were set beforehand.", "r²SCAN+rVV10's steps are 10% off measured ones in bilayers and 20% in thicker stacks, for BN and dichalcogenides. It puts MoS₂'s above those of WS₂, MoSe₂ and WSe₂, where the one study of all four puts it lowest.", "The LDA has no long-range dispersion. Its binding energies in an early sample of bilayers differ from r²SCAN+rVV10's by 34% (144 cases, mostly below, and 50% at worst).", "Band edges and gaps weren't checked against measurements. These methods' gaps, HSE06's included, are usually under a free layer's quasiparticle gap."], "layers": [{"layer": "WSi₂N₄", "structure": "of MoSi₂N₄'s type", "r²SCAN+rVV10": {"own_lattice_constant_A": 2.895, "strain_percent": 0.0, "size_of_its_own_step_V": 0.0}}], "each_layer_against_the_one_below": ["parallel", "parallel"], "lattice_constant_A": {"r²SCAN+rVV10": 2.895, "rev-vdW-DF2": 2.909, "optB86b-vdW": 2.908, "LDA": 2.885}, "binding_energy_meV_per_A2": {"r²SCAN+rVV10": 27.52, "LDA": 9.75}, "spacings_from_the_bottom_A": {"r²SCAN+rVV10": [2.993, 2.993], "rev-vdW-DF2": [2.997, 2.997], "optB86b-vdW": [2.989, 2.989], "LDA": [3.001, 3.001]}, "potential's_step_mV": {"r²SCAN+rVV10": 0.0, "rev-vdW-DF2": 0.0, "optB86b-vdW": 0.0, "LDA": 0.0, "HSE06-D3(BJ)": 0.0}, "methods_agree_on_its_sign": "too small to tell", "polarisation_pC_per_m": {"r²SCAN+rVV10": 0.0, "rev-vdW-DF2": 0.0, "optB86b-vdW": 0.0, "LDA": 0.0, "HSE06-D3(BJ)": 0.0}, "rise_of_the_mean_potential_at_the_atoms_from_each_layer_to_the_next_mV": {"r²SCAN+rVV10": [132.3, -132.3], "rev-vdW-DF2": [137.1, -137.1], "rev-vdW-DF2 with spin–orbit coupling": [137.1, -137.1], "optB86b-vdW": [138.4, -138.4], "LDA": [136.8, -136.8], "HSE06": [128.4, -128.4]}, "electrons_moved_up_across_each_gap_1e12_per_cm2": {"r²SCAN+rVV10": [-2.7, 2.7]}, "gap_eV": {"r²SCAN+rVV10": 2.103, "rev-vdW-DF2": 1.919, "rev-vdW-DF2 with spin–orbit coupling": 1.891, "optB86b-vdW": 1.921, "LDA": 1.906, "HSE06": 2.585}, "valence_and_conduction_edges_against_the_vacuum_above_eV": {"r²SCAN+rVV10": [-5.198, -3.095], "rev-vdW-DF2": [-5.335, -3.416], "rev-vdW-DF2 with spin–orbit coupling": [-5.35, -3.459], "optB86b-vdW": [-5.296, -3.374], "LDA": [-5.324, -3.418], "HSE06": [-5.541, -2.956]}, "their_places": {"r²SCAN+rVV10": ["Γ, with 42%, 15% and 42% on the layers from the bottom", "K, with 0%, 100% and 0% on the layers from the bottom"], "rev-vdW-DF2 with spin–orbit coupling": ["Γ, with 42%, 15% and 42% on the layers from the bottom", "K, with 0%, 100% and 0% on the layers from the bottom"], "HSE06": ["Γ, with 43%, 14% and 43% on the layers from the bottom", "K, with 0%, 100% and 0% on the layers from the bottom"]}, "r²SCAN+rVV10_structure": {"cell_A": [[2.5073, -1.4476, 0.0], [2.5073, 1.4476, 0.0], [0.0, 0.0, 42.0]], "fractional_positions": {"N": "0.0000 0.0000 0.1802; 0.3333 0.3333 0.2332; 0.3333 0.3333 0.2930; 0.0000 0.0000 0.3459; 0.3333 0.3333 0.4172; 0.6667 0.6667 0.4701; 0.6667 0.6667 0.5299; 0.3333 0.3333 0.5828; 0.0000 0.0000 0.6541; 0.3333 0.3333 0.7070; 0.3333 0.3333 0.7668; 0.0000 0.0000 0.8198", "Si": "0.3333 0.3333 0.1919; 0.3333 0.3333 0.3343; 0.6667 0.6667 0.4288; 0.6667 0.6667 0.5712; 0.3333 0.3333 0.6657; 0.3333 0.3333 0.8081", "W": "0.6667 0.6667 0.2631; 0.0000 0.0000 0.5000; 0.6667 0.6667 0.7369"}}, "run_times": ["r²SCAN+rVV10 relaxation in VASP, 3 runs (7 atoms): 162 to 227 s each on 16 vCPUs (AMD EPYC).", "r²SCAN+rVV10 relaxation in VASP (21 atoms): 913 s on 32 vCPUs (Intel Xeon).", "r²SCAN+rVV10 single point and bands in VASP (21 atoms): 994 s on 32 vCPUs (AMD EPYC).", "rev-vdW-DF2 relaxation in VASP, 2 runs (7 atoms): 110 to 322 s each on 8 vCPUs (AMD EPYC).", "rev-vdW-DF2 relaxation in VASP (21 atoms): 544 s on 32 vCPUs (Intel Xeon).", "rev-vdW-DF2 single point and bands in VASP (21 atoms): 322 s on 32 vCPUs (Intel Xeon).", "rev-vdW-DF2 single point and bands with spin–orbit coupling in VASP (21 atoms): 1,239 s on 32 vCPUs (AMD EPYC).", "optB86b-vdW relaxation in VASP, 2 runs (7 atoms): 127 to 283 s each on 8 vCPUs (AMD EPYC).", "optB86b-vdW relaxation in VASP (21 atoms): 545 s on 32 vCPUs (AMD EPYC).", "optB86b-vdW single point and bands in VASP (21 atoms): 322 s on 32 vCPUs (AMD EPYC).", "LDA relaxation in VASP, 2 runs (7 atoms): 108 to 152 s each on 8 vCPUs (AMD EPYC).", "LDA relaxation in VASP (21 atoms): 335 s on 32 vCPUs (AMD EPYC).", "LDA single point and bands in VASP (21 atoms): 270 s on 32 vCPUs (AMD EPYC).", "r²SCAN+rVV10 single points with spin in VASP (21 atoms): 1,294 s on 32 vCPUs (Intel Xeon).", "r²SCAN+rVV10 single points of the layers, together and alone, in VASP (21 atoms): 972 s on 32 vCPUs (AMD EPYC).", "HSE06-D3(BJ) single point in VASP (21 atoms): 1,628 s on 32 vCPUs (Intel Xeon)."]}